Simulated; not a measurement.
{"formula": "Rb2NpCl8", "space_group": "C2/m", "property": "orbital make-up of the electronic states", "method": {"name": "r²SCAN+U (U = 1 eV on Np), with Löwdin's projections of the states", "program": "dft", "known_error": "We haven't tested it with a U on an f shell, and without a U another choice of orbitals often changes a share by 10 to 60% of itself, and typically moves a centre by 0.1 eV, or by 0.3 for an early metal's d and 0.7 for a metal's p."}, "notes": ["The DFT code projects the states on free atoms' orbitals, made orthogonal by Löwdin's method, and our own script averages over energy, so counts and shares are approximate.", "A shell's centre is the mean energy of the middle 80% of its filled states, over all its element's atoms, and its marks are the means around their 10% and 90% points. Its count includes its share of the bonds, so a formally empty shell has one too.", "Energies are from the valence-band top, and states are counted down to −12 eV, or −17 for Rb 4p, Np 6d and Cl 3p. A shell may have gaps between its marks, so its centre is a mean and needn't be a level. Weight in a distant band can pull a mark far out, and the centre too.", "The U lowers the filled states of the shell that it acts on and raises the empty ones, so these figures depend on its size.", "In reality the 5f states of Np are much changed by spin–orbit coupling and by correlation, which are left out, so their figures are only a rough guide.", "The shares of the highest filled and the lowest empty state are means over any states that are degenerate with them. Those within 0.3 eV can differ, since a flatter band nearby can outweigh that state.", "The rest of the states lies in shells that aren't named, such as most elements' outer s, or in no orbital, as between the atoms. Most metals' empty p shells aren't projected on, so their neighbours' counts and shares take in part of that weight.", "The d shell of Np is wide enough to take in part of the neighbours' states, so its weight in the filled states can be too high.", "These states are calculated without spin–orbit coupling, which would split Rb 4p.", "The remaining notes are on the crystal's structure and ground state.", "The ground state's moments on neptunium are the spins alone, without the orbital moments that spin–orbit coupling brings. The real moments on neptunium, and their order, may be quite different, or they may vanish.", "r²SCAN+U can choose the wrong magnetic order, or give one to a crystal that really has none."], "caution": "The crystal's structure or ground state is in some doubt; see the notes after the results.", "structure": {"cell": {"a": 14.252, "b": 9.295, "c": 8.625, "beta": 124.69}, "sites": [["Rb", "4i", 0.2182, 0, 0.6025], ["Np", "2a", 0, 0, 0], ["Cl", "4i", 0.0616, 0, 0.7674], ["Cl", "4i", 0.4145, 0, 0.4161], ["Cl", "8j", 0.1534, 0.1936, 0.2174]], "relaxed_in": "r²SCAN+U (U = 1 eV on Np)", "starting_structure": "a calculated one from the Alexandria database"}, "values": {"filled_shells": {"Rb 4p": {"electrons_per_atom": 6.0, "centre_eV": -8.99, "lower_mark_eV": -9.0, "upper_mark_eV": -8.9}, "Np 6d": {"electrons_per_atom": 2.1, "centre_eV": null, "lower_mark_eV": null, "upper_mark_eV": -1.9}, "Np 5f": {"electrons_per_atom": 3.8, "centre_eV": -0.76, "lower_mark_eV": -1.6, "upper_mark_eV": 0.0}, "Cl 3p": {"electrons_per_atom": 5.3, "centre_eV": -1.58, "lower_mark_eV": -3.5, "upper_mark_eV": -0.6}}, "shares_within_0.3_eV_of_the_valence_band_top_percent": {"Np 5f": 59, "Cl 3p": 40, "the rest": 1}, "shares_within_0.3_eV_of_the_conduction_band_bottom_percent": {"Np 5f": 84, "Cl 3p": 14, "the rest": 2}, "shares_of_the_highest_filled_state_percent": {"Np 5f": 51, "Cl 3p": 49}, "shares_of_the_lowest_empty_state_percent": {"Np 5f": 87, "Cl 3p": 10, "the rest": 3}, "other_spins_edge_below_the_valence_band_top_eV": 0.32, "other_spins_edge_above_the_conduction_band_bottom_eV": 0.47, "top_and_bottom_have_opposite_spins": false}, "ground_state": {"method": "r²SCAN+U", "program": "dft", "energy_above_hull_meV_per_atom": 30, "magnetic_order": "ferromagnetic", "kind_of_order_is_decided_in_this_method": false}, "notes_on_the_results": {"notes": ["Part of Np 6d lies far down, among the s bands, which pull its lower mark down to −13.7 eV, and can pull its centre too, which comes out at −4.30 eV, so neither is given as a value.", "The highest energy at which Rb 4p holds most of the states is −8.93 eV, and the next band begins 3.55 eV above that.", "The remaining notes are on the crystal's structure and ground state.", "The magnetic order is undecided, since the lowest states are too close to rank with confidence. The spins lie 8.5 Å or more apart and hardly couple, so they would be paramagnetic at all but the lowest temperatures.", "The gap depends on the order: in r²SCAN+U and on the same k-points, another state, with opposed spins and no net moment, has a gap that is 0.08 eV wider.", "The electrons with a U may settle in several states, and this is the lowest that a search found in this cell."]}, "run_times": {"this_property": ["r²SCAN+U single point with density of states (11 atoms, 4×4×4 k-mesh, 8×8×8 k-mesh for the density of states, spin-polarised): 3.2 min on 16 vCPUs (Intel Xeon)."]}}